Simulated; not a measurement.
{"formula": "La3Co2Si4", "space_group": "C2/m", "property": "magnetic ground state among collinear orders", "method": {"name": "r²SCAN", "program": "dft", "known_error": "On metals of V to Ni other than oxides and halides in our tests, it told rightly whether a magnet has a net moment or is an antiferromagnet in 82 of 96, made strong magnets' net moments 14% too large on average, and gave moments to 13 of 22 that have no magnetic order. Its competing phases and elements may have used any of our builds. Put on one zero, their energies agreed within 0.13 meV per atom in nine of ten, but about one magnetic run in fifty ended in another state."}, "notes": ["The moments are spins alone, and a site's is that within a sphere whose radius is about 0.4 of its atom's shortest bond.", "r²SCAN puts the magnetic metals Cr, Fe and Co too low in energy beside many of their compounds, so one that has been made can seem unstable, most of all where that element is among its competing phases.", "Plain r²SCAN's moments in the antiferromagnetic metals that we tested were about right where the measured ones are large, but 1 to 2 μB too high where those are about 2 μB or less. Plain r²SCAN also gives moments, small or large, to many metals that have no magnetic order."], "caution": "Some of these results are doubtful; see the notes after them.", "values": {"magnetic_order": "antiferromagnetic", "kind_of_order_is_decided_in_this_method": true, "net_moment_μB_per_formula_unit": 0.0, "site_moments_μB": {"Co": [0.75, -0.75]}, "list_of_orders": [{"order": "the ground state's order (spins opposed in half of the Co–Co pairs at 2.92 Å, all at 5.78 Å and all at 6.33 Å)", "energy_meV_per_magnetic_atom": -7.3}, {"order": "spins opposed in half of the Co–Co pairs at 2.92 Å, all at 5.78 Å and none at 6.33 Å (0.6 μB on Co)", "energy_meV_per_magnetic_atom": -6.4}, {"order": "spins opposed in half of the Co–Co pairs at 2.92 Å, none at 5.78 Å and none at 6.33 Å (0.6 μB on Co)", "energy_meV_per_magnetic_atom": -6.4}, {"order": "spins opposed in half of the Co–Co pairs at 2.92 Å, none at 5.78 Å and all at 6.33 Å (0.6 μB on Co)", "energy_meV_per_magnetic_atom": -5.8}, {"order": "no moments", "energy_meV_per_magnetic_atom": 0}]}, "structure": {"cell": {"a": 11.572, "b": 4.073, "c": 8.097, "beta": 108.01}, "sites": [["La", "2a", 0, 0, 0], ["La", "4i", 0.3963, 0, 0.3191], ["Co", "4i", 0.2963, 0, 0.6376], ["Si", "4i", 0.1282, 0, 0.3961], ["Si", "4i", 0.2775, 0, 0.9206]], "relaxed_in": "r²SCAN", "starting_structure": "a calculated one from the Alexandria database"}, "ground_state": {"method": "r²SCAN", "program": "dft", "energy_above_hull_meV_per_atom": 67}, "notes_on_the_results": {"notes": ["By their coarse meshes of k-points, the list's energies can be several meV off.", "Spins are opposed in half of the Co–Co pairs at 2.96 Å and in all at 4.07 Å. The spins form (110) layers 1.6 to 2.3 Å apart, two up and two down. DFT often gives a metal weak moments that the real one lacks, so this one's may not be real.", "This is the lowest state found from 14 collinear starts. The list's distances and energies, per Co, are from rougher runs with fewer k-points, on the structure relaxed from parallel spins. With the two compared states relaxed and with the full k-points, this state lies 10.1 meV per Co below the state without moments."]}}